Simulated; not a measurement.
{"formula": "TlMgF5", "space_group": "C2/c", "property": "Bader charges", "method": {"name": "r²SCAN, with Bader's analysis of the density", "program": "our DFT code", "known_error": "In our tests on over 100 crystals, our DFT code's and VASP's mean charges of an element differed by 0.01 e in the median, and by about 0.3 e at most, in perchlorates, where our DFT code's match a calculation with all the electrons."}, "notes": ["Sites are numbered by element in the order of the structure's list, and are given only where an element's atoms differ by 0.05 e or more.", "A Bader charge is not an oxidation state: in a salt it's usually smaller, and in an alloy it also counts how the atoms share the space.", "Our own script averages the atoms' charges, and gives any maximum of the density on a bond between two like atoms of a non-metal or metalloid to those atoms.", "The values leave out spin–orbit coupling.", "The remaining notes are on the crystal's structure and ground state.", "The gap of a halide in r²SCAN is typically 25 to 35% too narrow, by our tests."], "structure": {"cell": {"a": 8.838, "b": 6.479, "c": 7.466, "beta": 114.61}, "sites": [["Tl", "4e", 0, 0.445, 0.25], ["Mg", "4a", 0, 0, 0], ["F", "4e", 0, 0.0912, 0.25], ["F", "8f", 0.0216, 0.3033, 0.9679], ["F", "8f", 0.2426, 0.0447, 0.6301]], "relaxed_in": "r²SCAN", "starting_structure": "a calculated one from the Alexandria database"}, "values": {"mean_charges_e": {"Tl": 2.01, "Mg": 1.8, "F": -0.76}, "charges_of_unlike_sites_e": {"F1": -0.82, "F2": -0.76, "F3": -0.73}, "mean_basin_volumes_Å3": {"Tl": 14.5, "Mg": 4.5, "F": 15.5}}, "ground_state": {"method": "r²SCAN", "program": "our DFT code", "energy_above_hull_meV_per_atom": 23, "magnetic_order": "none"}, "run_times": {"this_property": ["Our DFT code, r²SCAN single point with Bader charges (14 atoms, 245 k-points): 9 s on 16 vCPUs (Intel Xeon)."]}}